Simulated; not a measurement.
{"series": "A free film of HfO2 with faces that come from the fluorite cube's {111}, 5 layers of cations thick, at its crystal's own lattice, with 1 × (NH3 taken up) on each face of the cell", "what_changes": "the phase and its face", "about": "These values are gathered from the members' own records, and the series may have further members that aren't given here. A pair of members is compared in the methods that have both. The methods disagree on it if two put it in opposite orders, each by more than any stated margin, and it's otherwise too close to tell if one is within that margin. Signs are counted likewise. A percentage is null where the mean size is within the margin. Agreement between methods doesn't show that they're right.", "quantities": [{"quantity": "the mean surface energy of its two faces, against free NH3 at 0 K, in J/m²", "methods_and_checks": ["Single points, in VASP unless another code is named, on r²SCAN+rVV10 structures that the learned potential PET-MAD searched, at 0 K with static nuclei. One-shot HSE06 is HSE06's energy and levels on r²SCAN+rVV10's orbitals, without self-consistency. r²SCAN+rVV10's adsorption energies of water, with no vibrations, against 10 heats measured on oxides' powders: 39% off on average (our mark is 25%), and 10 are too large in size; the changes between them are 59% off (mark 50%), and 26 of 33 go the right way. This missed our marks. r²SCAN+rVV10's adsorption energies of water and ammonia, with no vibrations, against 6 from thermal desorption off single faces of TiO2 and MgO: 24% off on average (our mark is 25%), and 5 are too large in size; the changes between them are 40% off (mark 50%), and 6 of 6 go the right way. This met our marks. r²SCAN+rVV10's surface energies with water, against 7 measured on powders: 62% off on average (our mark is 25%), and 0 are too large in size; the changes between them are 92% off (mark 50%), and 13 of 17 go the right way. This missed our marks. A search with twice the effort, from another seed, found a lower form, by over 0.02 J/m², in 3 of 34 films with an ending or moved ions that keep their phase. The largest gain was 0.09 J/m², or 8% of their mean surface energy. The records give the forms so found, but a film with no such start may have missed as much."], "members": [{"member": "monoclinic (P2₁/c), (-111)", "r²SCAN+rVV10": 0.989, "r²SCAN": 0.808, "PBEsol": 0.728, "LDA": 0.83, "one-shot HSE06": 0.741}, {"member": "monoclinic (P2₁/c), (111)", "r²SCAN+rVV10": 1.173, "r²SCAN": 0.985, "PBEsol": 0.895, "LDA": 1.016, "one-shot HSE06": 0.904}, {"member": "polar orthorhombic (Pca2₁), (111)", "note": "Its faces have over 11 μC/cm² of uncancelled charge."}, {"member": "tetragonal (P4₂/nmc), (101)", "note": "A film that we count as having left this phase is 0.12 J/m² lower in r²SCAN+rVV10. Any faces with which it leaves its phase are passed over, so its faces needn't be those that it has at other thicknesses. The bare film that its change counts from is only metastable, 0.09 J/m² over one that has left the phase, in r²SCAN+rVV10.", "r²SCAN+rVV10": 1.044, "r²SCAN": 0.847, "PBEsol": 0.761, "LDA": 0.874, "one-shot HSE06": 0.766}], "agreement": {"margin": 0.02, "all methods": {"on_each_member's_sign": {"agree": 3, "disagree": 0}, "on_each_pair's_order": {"agree": 3, "disagree": 0}}, "r²SCAN against r²SCAN+rVV10": {"on_each_member's_sign": {"agree": 3, "disagree": 0}, "on_each_pair's_order": {"agree": 3, "disagree": 0}, "mean_difference": -0.189, "mean_absolute_difference_as_percent_of_the_mean_size": 17.7, "mean_absolute_difference_in_changes_between_members_as_percent_of_their_mean_size": 8.7}, "PBEsol against r²SCAN+rVV10": {"on_each_member's_sign": {"agree": 3, "disagree": 0}, "on_each_pair's_order": {"agree": 3, "disagree": 0}, "mean_difference": -0.274, "mean_absolute_difference_as_percent_of_the_mean_size": 25.6, "mean_absolute_difference_in_changes_between_members_as_percent_of_their_mean_size": 12.0}, "LDA against r²SCAN+rVV10": {"on_each_member's_sign": {"agree": 3, "disagree": 0}, "on_each_pair's_order": {"agree": 3, "disagree": 0}, "mean_difference": -0.162, "mean_absolute_difference_as_percent_of_the_mean_size": 15.2, "mean_absolute_difference_in_changes_between_members_as_percent_of_their_mean_size": 7.1}, "one-shot HSE06 against r²SCAN+rVV10": {"on_each_member's_sign": {"agree": 3, "disagree": 0}, "on_each_pair's_order": {"agree": 3, "disagree": 0}, "mean_difference": -0.265, "mean_absolute_difference_as_percent_of_the_mean_size": 24.8, "mean_absolute_difference_in_changes_between_members_as_percent_of_their_mean_size": 16.3}}}, {"quantity": "the film's energy over the compound's usual crystal, against free NH3 at 0 K, in meV per cation", "methods_and_checks": ["Single points, in VASP unless another code is named, on r²SCAN+rVV10 structures that the learned potential PET-MAD searched, at 0 K with static nuclei. One-shot HSE06 is HSE06's energy and levels on r²SCAN+rVV10's orbitals, without self-consistency. r²SCAN+rVV10's adsorption energies of water, with no vibrations, against 10 heats measured on oxides' powders: 39% off on average (our mark is 25%), and 10 are too large in size; the changes between them are 59% off (mark 50%), and 26 of 33 go the right way. This missed our marks. r²SCAN+rVV10's adsorption energies of water and ammonia, with no vibrations, against 6 from thermal desorption off single faces of TiO2 and MgO: 24% off on average (our mark is 25%), and 5 are too large in size; the changes between them are 40% off (mark 50%), and 6 of 6 go the right way. This met our marks. r²SCAN+rVV10's surface energies with water, against 7 measured on powders: 62% off on average (our mark is 25%), and 0 are too large in size; the changes between them are 92% off (mark 50%), and 13 of 17 go the right way. This missed our marks. A search with twice the effort, from another seed, found a lower form, by over 0.02 J/m², in 3 of 34 films with an ending or moved ions that keep their phase. The largest gain was 0.09 J/m², or 8% of their mean surface energy. The records give the forms so found, but a film with no such start may have missed as much."], "members": [{"member": "monoclinic (P2₁/c), (-111)", "r²SCAN+rVV10": 269.0, "r²SCAN": 219.8, "PBEsol": 198.0, "LDA": 225.8, "one-shot HSE06": 201.4}, {"member": "monoclinic (P2₁/c), (111)", "r²SCAN+rVV10": 355.9, "r²SCAN": 298.7, "PBEsol": 271.6, "LDA": 308.2, "one-shot HSE06": 274.1}, {"member": "polar orthorhombic (Pca2₁), (111)", "note": "Its faces have over 11 μC/cm² of uncancelled charge.", "r²SCAN+rVV10": 386.0, "r²SCAN": 346.0, "PBEsol": 319.1, "LDA": 339.7, "one-shot HSE06": 330.2}, {"member": "tetragonal (P4₂/nmc), (101)", "note": "A film that we count as having left this phase is 0.12 J/m² lower in r²SCAN+rVV10. Any faces with which it leaves its phase are passed over, so its faces needn't be those that it has at other thicknesses. The bare film that its change counts from is only metastable, 0.09 J/m² over one that has left the phase, in r²SCAN+rVV10.", "r²SCAN+rVV10": 419.2, "r²SCAN": 384.0, "PBEsol": 347.2, "LDA": 358.3, "one-shot HSE06": 369.2}], "agreement": {"margin": 3.0, "all methods": {"on_each_member's_sign": {"agree": 4, "disagree": 0}, "on_each_pair's_order": {"agree": 6, "disagree": 0}}, "r²SCAN against r²SCAN+rVV10": {"on_each_member's_sign": {"agree": 4, "disagree": 0}, "on_each_pair's_order": {"agree": 6, "disagree": 0}, "mean_difference": -45.4, "mean_absolute_difference_as_percent_of_the_mean_size": 12.7, "mean_absolute_difference_in_changes_between_members_as_percent_of_their_mean_size": 15.6}, "PBEsol against r²SCAN+rVV10": {"on_each_member's_sign": {"agree": 4, "disagree": 0}, "on_each_pair's_order": {"agree": 6, "disagree": 0}, "mean_difference": -73.5, "mean_absolute_difference_as_percent_of_the_mean_size": 20.6, "mean_absolute_difference_in_changes_between_members_as_percent_of_their_mean_size": 11.1}, "LDA against r²SCAN+rVV10": {"on_each_member's_sign": {"agree": 4, "disagree": 0}, "on_each_pair's_order": {"agree": 6, "disagree": 0}, "mean_difference": -49.5, "mean_absolute_difference_as_percent_of_the_mean_size": 13.9, "mean_absolute_difference_in_changes_between_members_as_percent_of_their_mean_size": 11.3}, "one-shot HSE06 against r²SCAN+rVV10": {"on_each_member's_sign": {"agree": 4, "disagree": 0}, "on_each_pair's_order": {"agree": 6, "disagree": 0}, "mean_difference": -63.8, "mean_absolute_difference_as_percent_of_the_mean_size": 17.8, "mean_absolute_difference_in_changes_between_members_as_percent_of_their_mean_size": 22.3}}}, {"quantity": "the film's gap, in eV", "methods_and_checks": ["Single points, in VASP unless another code is named, on r²SCAN+rVV10 structures that the learned potential PET-MAD searched, at 0 K with static nuclei. One-shot HSE06 is HSE06's energy and levels on r²SCAN+rVV10's orbitals, without self-consistency. The crystals' ionisation energies in HSE06, one-shot or self-consistent, against 9 from photoemission on oxides and GaN: 7% off on average (our mark is 10%), and 3 are too large in size; the changes between them are 71% off (mark 50%), and 24 of 27 go the right way. This missed our marks. A search with twice the effort, from another seed, found a lower form, by over 0.02 J/m², in 3 of 34 films with an ending or moved ions that keep their phase. The largest gain was 0.09 J/m², or 8% of their mean surface energy. The records give the forms so found, but a film with no such start may have missed as much. With hydrogen on the faces, the levels depend on which of several nearly tied arrangements is lowest. In 33 of our first 94 watered films with several forms, those within 0.1 eV of each other differed by over 0.5 eV in the vacuum's step, and by up to 1.9 eV, or 30% of an ionisation energy. One-shot gaps are wider than self-consistent ones by 10% in TiO2, 32% in CeO2, and within 5% of them in our other compounds that had both."], "members": [{"member": "monoclinic (P2₁/c), (-111)", "r²SCAN+rVV10": 4.45, "one-shot HSE06": 5.52}, {"member": "monoclinic (P2₁/c), (111)", "r²SCAN+rVV10": 4.65, "one-shot HSE06": 5.86}, {"member": "polar orthorhombic (Pca2₁), (111)", "note": "Its faces have over 11 μC/cm² of uncancelled charge.", "r²SCAN+rVV10": 2.83, "one-shot HSE06": 3.91}, {"member": "tetragonal (P4₂/nmc), (101)", "note": "A film that we count as having left this phase is 0.12 J/m² lower in r²SCAN+rVV10. Any faces with which it leaves its phase are passed over, so its faces needn't be those that it has at other thicknesses. The bare film that its change counts from is only metastable, 0.09 J/m² over one that has left the phase, in r²SCAN+rVV10.", "r²SCAN+rVV10": 4.76, "one-shot HSE06": 5.96}], "agreement": {"margin": 0.05, "one-shot HSE06 against r²SCAN+rVV10": {"on_each_member's_sign": {"agree": 4, "disagree": 0}, "on_each_pair's_order": {"agree": 6, "disagree": 0}, "mean_difference": 1.14, "mean_absolute_difference_as_percent_of_the_mean_size": 27.3, "mean_absolute_difference_in_changes_between_members_as_percent_of_their_mean_size": 9.0}}}, {"quantity": "the crystal's ionisation energy through the film's faces, as their mean, in eV", "methods_and_checks": ["Single points, in VASP unless another code is named, on r²SCAN+rVV10 structures that the learned potential PET-MAD searched, at 0 K with static nuclei. One-shot HSE06 is HSE06's energy and levels on r²SCAN+rVV10's orbitals, without self-consistency. The crystals' ionisation energies in HSE06, one-shot or self-consistent, against 9 from photoemission on oxides and GaN: 7% off on average (our mark is 10%), and 3 are too large in size; the changes between them are 71% off (mark 50%), and 24 of 27 go the right way. This missed our marks. A search with twice the effort, from another seed, found a lower form, by over 0.02 J/m², in 3 of 34 films with an ending or moved ions that keep their phase. The largest gain was 0.09 J/m², or 8% of their mean surface energy. The records give the forms so found, but a film with no such start may have missed as much. With hydrogen on the faces, the levels depend on which of several nearly tied arrangements is lowest. In 33 of our first 94 watered films with several forms, those within 0.1 eV of each other differed by over 0.5 eV in the vacuum's step, and by up to 1.9 eV, or 30% of an ionisation energy. One-shot gaps are wider than self-consistent ones by 10% in TiO2, 32% in CeO2, and within 5% of them in our other compounds that had both."], "members": [{"member": "monoclinic (P2₁/c), (-111)", "r²SCAN+rVV10": 5.69, "one-shot HSE06": 6.42}, {"member": "monoclinic (P2₁/c), (111)", "r²SCAN+rVV10": 6.14, "one-shot HSE06": 6.87}, {"member": "polar orthorhombic (Pca2₁), (111)", "note": "Its faces have over 11 μC/cm² of uncancelled charge."}, {"member": "tetragonal (P4₂/nmc), (101)", "note": "A film that we count as having left this phase is 0.12 J/m² lower in r²SCAN+rVV10. Any faces with which it leaves its phase are passed over, so its faces needn't be those that it has at other thicknesses. The bare film that its change counts from is only metastable, 0.09 J/m² over one that has left the phase, in r²SCAN+rVV10.", "r²SCAN+rVV10": 6.29, "one-shot HSE06": 7.0}], "agreement": {"margin": 0.05, "one-shot HSE06 against r²SCAN+rVV10": {"on_each_member's_sign": {"agree": 3, "disagree": 0}, "on_each_pair's_order": {"agree": 3, "disagree": 0}, "mean_difference": 0.723, "mean_absolute_difference_as_percent_of_the_mean_size": 12.0, "mean_absolute_difference_in_changes_between_members_as_percent_of_their_mean_size": 3.3}}}, {"quantity": "the energy of the change from the bare film, against free NH3 at 0 K, in eV for each (NH3 taken up)", "methods_and_checks": ["Single points, in VASP unless another code is named, on r²SCAN+rVV10 structures that the learned potential PET-MAD searched, at 0 K with static nuclei. One-shot HSE06 is HSE06's energy and levels on r²SCAN+rVV10's orbitals, without self-consistency. r²SCAN+rVV10's adsorption energies of water, with no vibrations, against 10 heats measured on oxides' powders: 39% off on average (our mark is 25%), and 10 are too large in size; the changes between them are 59% off (mark 50%), and 26 of 33 go the right way. This missed our marks. r²SCAN+rVV10's adsorption energies of water and ammonia, with no vibrations, against 6 from thermal desorption off single faces of TiO2 and MgO: 24% off on average (our mark is 25%), and 5 are too large in size; the changes between them are 40% off (mark 50%), and 6 of 6 go the right way. This met our marks. r²SCAN+rVV10's surface energies with water, against 7 measured on powders: 62% off on average (our mark is 25%), and 0 are too large in size; the changes between them are 92% off (mark 50%), and 13 of 17 go the right way. This missed our marks. A search with twice the effort, from another seed, found a lower form, by over 0.02 J/m², in 3 of 34 films with an ending or moved ions that keep their phase. The largest gain was 0.09 J/m², or 8% of their mean surface energy. The records give the forms so found, but a film with no such start may have missed as much."], "members": [{"member": "monoclinic (P2₁/c), (-111)", "r²SCAN+rVV10": -1.401, "r²SCAN": -1.235, "PBEsol": -1.224, "LDA": -1.539, "one-shot HSE06": -1.059}, {"member": "monoclinic (P2₁/c), (111)", "r²SCAN+rVV10": -1.688, "r²SCAN": -1.523, "PBEsol": -1.534, "LDA": -1.904, "one-shot HSE06": -1.356}, {"member": "polar orthorhombic (Pca2₁), (111)", "note": "Its faces have over 11 μC/cm² of uncancelled charge.", "r²SCAN+rVV10": -1.531, "r²SCAN": -1.367, "PBEsol": -1.396, "LDA": -1.767, "one-shot HSE06": -1.221}, {"member": "tetragonal (P4₂/nmc), (101)", "note": "A film that we count as having left this phase is 0.12 J/m² lower in r²SCAN+rVV10. Any faces with which it leaves its phase are passed over, so its faces needn't be those that it has at other thicknesses. The bare film that its change counts from is only metastable, 0.09 J/m² over one that has left the phase, in r²SCAN+rVV10.", "r²SCAN+rVV10": -1.43, "r²SCAN": -1.307, "PBEsol": -1.34, "LDA": -1.685, "one-shot HSE06": -1.218}], "agreement": {"margin": 0.03, "all methods": {"on_each_member's_sign": {"agree": 4, "disagree": 0}, "on_each_pair's_order": {"agree": 4, "disagree": 0, "too_close_to_tell": 2}}, "r²SCAN against r²SCAN+rVV10": {"on_each_member's_sign": {"agree": 4, "disagree": 0}, "on_each_pair's_order": {"agree": 5, "disagree": 0, "too_close_to_tell": 1}, "mean_difference": 0.154, "mean_absolute_difference_as_percent_of_the_mean_size": 10.2, "mean_absolute_difference_in_changes_between_members_as_percent_of_their_mean_size": 13.5}, "PBEsol against r²SCAN+rVV10": {"on_each_member's_sign": {"agree": 4, "disagree": 0}, "on_each_pair's_order": {"agree": 5, "disagree": 0, "too_close_to_tell": 1}, "mean_difference": 0.139, "mean_absolute_difference_as_percent_of_the_mean_size": 9.2, "mean_absolute_difference_in_changes_between_members_as_percent_of_their_mean_size": 29.1}, "LDA against r²SCAN+rVV10": {"on_each_member's_sign": {"agree": 4, "disagree": 0}, "on_each_pair's_order": {"agree": 5, "disagree": 0, "too_close_to_tell": 1}, "mean_difference": -0.211, "mean_absolute_difference_as_percent_of_the_mean_size": 14.0, "mean_absolute_difference_in_changes_between_members_as_percent_of_their_mean_size": 38.6}, "one-shot HSE06 against r²SCAN+rVV10": {"on_each_member's_sign": {"agree": 4, "disagree": 0}, "on_each_pair's_order": {"agree": 4, "disagree": 0, "too_close_to_tell": 2}, "mean_difference": 0.299, "mean_absolute_difference_as_percent_of_the_mean_size": 19.8, "mean_absolute_difference_in_changes_between_members_as_percent_of_their_mean_size": 42.8}}}, {"quantity": "the mean surface stress, in N/m", "methods_and_checks": ["Single points, in VASP unless another code is named, on r²SCAN+rVV10 structures that the learned potential PET-MAD searched, at 0 K with static nuclei. One-shot HSE06 is HSE06's energy and levels on r²SCAN+rVV10's orbitals, without self-consistency. It hasn't been checked against measurements. A search with twice the effort, from another seed, found a lower form, by over 0.02 J/m², in 3 of 34 films with an ending or moved ions that keep their phase. The largest gain was 0.09 J/m², or 8% of their mean surface energy. The records give the forms so found, but a film with no such start may have missed as much."], "members": [{"member": "monoclinic (P2₁/c), (-111)", "r²SCAN+rVV10": 3.34}, {"member": "monoclinic (P2₁/c), (111)", "r²SCAN+rVV10": 3.18}, {"member": "polar orthorhombic (Pca2₁), (111)", "note": "Its faces have over 11 μC/cm² of uncancelled charge."}, {"member": "tetragonal (P4₂/nmc), (101)", "note": "A film that we count as having left this phase is 0.12 J/m² lower in r²SCAN+rVV10. Any faces with which it leaves its phase are passed over, so its faces needn't be those that it has at other thicknesses. The bare film that its change counts from is only metastable, 0.09 J/m² over one that has left the phase, in r²SCAN+rVV10.", "r²SCAN+rVV10": 2.57}]}]}